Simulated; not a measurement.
{"step": "H in a bond of the channel → H on the interface's O, in a cell of charge +1", "site": "one of the stack's own O atoms", "place": "0.6 Å into the amorphous GeO₂ from interface 1, Ge(001) under GeO₂", "stack": "GeO₂ on Ge(001)", "series": ["a proton that crosses the interface in a stack of GeO₂ on Ge(001)"], "model": "The clean cell has 193 atoms and is 11.4 × 11.4 Å in the plane. It repeats 18 Å of Ge and 11 Å of amorphous GeO₂, with no vacuum. In the plane the Ge has r²SCAN's lattice constant (a = 5.677 Å). The film is one small, fully bonded network of about 3.6 g/cm³, which stands in for the glass. The channel's atoms with one, two and three bonds to O number 4, 4 and 0 at interface 1, and 1, 4 and 3 at interface 2. The cell is one of 48 networks that were annealed by switching bonds under a model of springs, with six H atoms on chosen sorts of site. The learned potential PET-MAD relaxed the lowest, and r²SCAN chose among eight for a low energy, a clean gap, a small field in the channel and a usual density. The cell was aged until 47 anneals and pushes with PET-MAD proposed nothing that r²SCAN put 0.01 eV lower. r²SCAN then relaxed its atoms and its period. A real interface has many local structures, and this is only one.", "method": "Plane-wave PAW DFT in our DFT code, with waves that fade out about a cutoff of 510 eV and end at 561, the one k-point (¼, ¼, ¼) and 0.01 eV of Gaussian smearing. A model of springs sketched routes for this step, with its possible partners and the sides from which they meet. A learned potential followed those, and proposed 3 routes. The meta-GGA r²SCAN took a single point at each one's top, and relaxed the ends of each, with all atoms free in a fixed lattice. It ran a climbing-image nudged elastic band of five inner images on 1 of them. The screened hybrid HSE06 then relaxed that route's ends and band again. The values in the double range-separated hybrid HISS are single points on HSE06's structures. A charge's periodic images are removed by this study's own solution of Komsa and Pasquarello's model for layered dielectrics. A band edge is the bulk's in the same functional, lined up by the potential in its layer. Every functional's start, top and end were solved with a search for lower electronic states. This is one step at one site of one model, and another mechanism can be lower. The energies have no vibrations, tunnelling or temperature.", "known_errors": "Against 10 measured activation energies of H₂'s reaction with dangling bonds and of the H's loss, with zero-point terms, HSE06 was 0.35 eV off on average (16% of their size). That missed our marks, but beat predicting no change between like cases. The others' mean misses were: HISS 0.36 eV (17%), r²SCAN 0.39 eV (18%). At the Si and Ge of a channel, its barriers counted from H₂ in the gas were on average 0.33 eV too low (21%), and its energies to free an H atom 0.48 eV too high (18%). Some of the measured barriers count from H₂ dissolved in the oxide, which could move that first error by 0.1 eV (6%) either way. Those are all in Si, SiGe, SiC or SiO₂, and no other material's, passivant's or step's energy was checked. In 162 cases drawn at random, a wider search from another seed found a top over 0.1 eV lower in r²SCAN for 11, by up to 1.05 eV (65% of its barrier). In 124 cases, VASP's r²SCAN barrier on the same structures differed by 0.01 eV on average (0.9%).", "notes": ["In HSE06 and r²SCAN the program warned that an end may lie above its minimum, which would make the barrier from it too low.", "In HSE06 the path passes a well of at least 0.50 eV, so it is more than one step, and only one of its tops was climbed.", "In HSE06 the path dips at least 0.07 eV under its start on that side of the top, so the barrier from that dip is higher.", "In r²SCAN the path passes a well of at least 0.44 eV, so it is more than one step, and only one of its tops was climbed.", "In r²SCAN another route's start, with the reactants placed otherwise, lies 0.49 eV under this one's, so the barrier from there is that much higher."], "conventions": "The reaction energy is the end's less the start's. Each is this route's own local minimum, with the reactants or the products side by side, and their lowest form can lie well under it. Atoms keep their numbers in the clean stack, but for added ones and the site's own H, which follow those, and z runs across the layers. Each near atom is given in one periodic image, so a bond may cross the cell's edge. An IAO charge is an atom's charge in our DFT code's intrinsic atomic orbitals. This thin cell's gap is wider than the bulk's, so it can hold a carrier on atoms that it would leave in a thick layer.", "bonds_in_HSE06": {"broken": ["Ge86–H194", "Ge89–H194"], "formed": ["Ge86–Ge89", "O192–H194"]}, "barrier_eV": {"HSE06": 0.76, "HISS": 0.94, "r²SCAN": 0.74}, "reverse_barrier_eV": {"HSE06": 2.12, "HISS": 2.33, "r²SCAN": 2.0}, "reaction_energy_eV": {"HSE06": -1.36, "HISS": -1.39, "r²SCAN": -1.25}, "agreement_of_the_functionals": {"spread_of_the_barrier": "0.20 eV, or 26% of HSE06's barrier", "all_give_the_reaction_energy_one_sign": true}, "paths": {"HSE06": {"distance_along_it_angstrom": [0.0, 1.36, 2.64, 3.4, 4.93, 5.88, 7.04], "uncorrected_energy_eV": [0.0, 0.42, 0.03, -0.07, 0.75, -1.03, -1.39], "lengths_angstrom": {"Ge86–Ge89": [3.04, 2.87, 2.44, 2.43, 2.44, 2.43, 2.43], "Ge86–H194": [1.64, 1.61, 1.63, 1.65, 1.85, 2.75, 3.15], "Ge89–H194": [1.71, 1.78, 2.79, 2.99, 2.27, 2.44, 2.54], "O192–H194": [2.51, 2.03, 2.75, 2.97, 1.5, 0.98, 1.01]}}, "r²SCAN": {"distance_along_it_angstrom": [0.0, 1.32, 2.6, 3.31, 4.59, 5.71, 6.72], "uncorrected_energy_eV": [0.0, 0.43, 0.07, -0.01, 0.74, -1.06, -1.28], "lengths_angstrom": {"Ge86–Ge89": [3.08, 2.88, 2.44, 2.43, 2.45, 2.43, 2.43], "Ge86–H194": [1.64, 1.6, 1.63, 1.64, 1.84, 2.89, 3.15], "Ge89–H194": [1.7, 1.79, 2.77, 2.88, 2.27, 2.5, 2.55], "O192–H194": [2.51, 2.02, 2.65, 2.73, 1.5, 0.99, 1.01]}}}, "hydrogen's_vibrations_in_r²SCAN": {"moving_atoms_with_all_others_held": ["H194"], "harmonic_modes_per_cm": {"start": [557, 882, 1729], "top": ["1113i", 706, 991], "end": [793, 1329, 2659]}, "zero_point_energy_to_add_eV": {"barrier": {"H": -0.091, "D": -0.065}, "reverse_barrier": {"H": -0.191, "D": -0.135}, "reaction_energy": {"H": 0.1, "D": 0.071}}}, "rates": {"about": "Estimates as (kT/h) exp(−barrier/kT), with any zero-point term above, and with no entropy or tunnelling. They are for atoms that already lie as at that end, so the supply of a reactant isn't in them. A barrier under 0.15 eV has none, nor has a path with no top between its ends, or an end that is held or that lies over a dip. The isotope ratio is from the harmonic partition functions of the modes above. An error of 0.1 eV is a factor of 18 at 125 °C, and of 6 at 400 °C.", "forward at 125 °C": {"log10_per_second": {"HSE06": 4.5, "HISS": 2.2, "r²SCAN": 4.7}, "spread_in_decades": 2.5, "rate_over_that_with_D_for_every_moving_H": 2.3}, "forward at 400 °C": {"log10_per_second": {"HSE06": 8.1, "HISS": 6.8, "r²SCAN": 8.3}, "spread_in_decades": 1.5, "rate_over_that_with_D_for_every_moving_H": 1.7}, "reverse at 125 °C": {"log10_per_second": {"HSE06": -11.5, "HISS": -14.2, "r²SCAN": -10.0}, "spread_in_decades": 4.2, "rate_over_that_with_D_for_every_moving_H": 4.9}, "reverse at 400 °C": {"log10_per_second": {"HSE06": -1.3, "HISS": -2.9, "r²SCAN": -0.4}, "spread_in_decades": 2.5, "rate_over_that_with_D_for_every_moving_H": 2.5}}, "electrons_in_HSE06": {"gap of Ge, eV": 0.67, "start": {"iao_charges": {"H194": -0.06, "Ge86": 0.09, "Ge89": 0.62, "O192": -0.8}}, "top": {"iao_charges": {"H194": 0.21, "Ge86": -0.06, "Ge89": 0.41, "O192": -0.76}, "localised orbitals over the valence edge of Ge": [{"eV": 0.81, "spin": "both", "filling": 0.0, "largest_shares": {"Ge94": 0.1, "Ge85": 0.09, "Ge89": 0.09, "H194": 0.08}}]}, "end": {"iao_charges": {"H194": 0.4, "Ge86": -0.09, "Ge89": 0.35, "O192": -0.71}}}, "ends_in_HSE06": {"start": [{"atom": "H194", "bonds_angstrom": {"Ge86": 1.644, "Ge89": 1.706}, "bond_angles_degrees": [130.5]}, {"atom": "Ge86", "bonds_angstrom": {"H194": 1.644, "Ge78": 2.427, "Ge94": 2.439, "Ge73": 2.445}, "bond_angles_degrees": [92.0, 105.7, 106.5, 109.8, 116.2, 122.4]}, {"atom": "Ge89", "bonds_angstrom": {"H194": 1.706, "O192": 1.764, "Ge83": 2.466, "Ge96": 2.502}, "bond_angles_degrees": [86.6, 92.5, 109.8, 111.0, 121.0, 132.6]}, {"atom": "O192", "bonds_angstrom": {"Ge131": 1.754, "Ge89": 1.764}, "bond_angles_degrees": [123.7]}], "end": [{"atom": "H194", "bonds_angstrom": {"O192": 1.007}}, {"atom": "Ge86", "bonds_angstrom": {"Ge89": 2.429, "Ge94": 2.431, "Ge78": 2.434, "Ge73": 2.446}, "bond_angles_degrees": [95.7, 101.3, 110.3, 112.2, 116.6, 121.9]}, {"atom": "Ge89", "bonds_angstrom": {"O192": 1.979, "Ge86": 2.429, "Ge83": 2.468, "Ge96": 2.507}, "bond_angles_degrees": [98.2, 102.0, 106.8, 108.9, 112.1, 127.6]}, {"atom": "O192", "bonds_angstrom": {"H194": 1.007, "Ge131": 1.828, "Ge89": 1.979}, "bond_angles_degrees": [112.7, 116.2, 128.0]}]}, "near_atoms_in_HSE06_angstrom": {"start": {"H194": [1.05, -0.65, -1.28], "O192": [0.68, -1.14, 1.15], "Ge86": [-0.12, 0.26, -2.0], "Ge94": [-1.13, 1.76, -0.37], "Ge89": [0.93, -2.06, -0.33], "O182": [-1.59, 0.98, 1.14], "O165": [0.1, 2.89, 0.14], "H98": [-3.13, -0.54, 0.6], "Ge131": [0.99, -1.78, 2.76], "Ge73": [1.54, 1.59, -3.2], "Ge127": [-1.82, 1.83, 2.65], "Ge78": [-1.44, -1.28, -3.35], "Ge96": [-0.97, -3.67, -0.65], "O188": [1.41, -0.47, 3.77], "O146": [-0.36, -2.74, 3.35], "O141": [2.37, -2.8, 2.46], "O187": [-0.44, 2.81, 2.99], "O150": [-1.63, -3.72, 0.99], "Ge85": [-2.8, 3.0, -1.65], "Ge83": [2.95, -2.84, -1.5], "O133": [-2.03, 0.71, 3.96], "Ge122": [-0.85, -4.18, 2.48], "Ge72": [0.1, -2.74, -4.54], "Ge65": [2.92, 0.08, -4.5], "Ge70": [0.03, 3.03, -4.52], "Ge74": [4.3, -1.27, -2.94], "Ge75": [1.54, -4.16, -3.08], "Ge69": [-2.85, 0.21, -4.64]}, "top, those over 0.1 Å from the start": {"H194": [0.0, 0.0, 0.0], "O192": [0.62, -0.97, 0.96], "Ge86": [0.11, -0.07, -1.84], "Ge94": [-1.08, 1.7, -0.29], "Ge89": [0.91, -1.99, -0.57], "O182": [-1.63, 1.03, 1.24], "O165": [0.19, 2.81, 0.14], "Ge131": [0.88, -1.63, 2.61], "Ge73": [1.54, 1.51, -3.08], "Ge127": [-1.86, 1.91, 2.73], "O188": [1.29, -0.35, 3.67], "O146": [-0.46, -2.59, 3.18], "O141": [2.25, -2.67, 2.33], "O187": [-0.48, 2.91, 3.01], "Ge85": [-2.74, 2.92, -1.67], "O133": [-2.05, 0.81, 4.06], "Ge70": [0.07, 2.93, -4.47]}, "end, those over 0.1 Å from the start": {"H194": [-0.22, -0.31, 1.24], "O192": [0.49, -1.02, 1.24], "Ge86": [-0.01, 0.09, -1.88], "Ge89": [0.78, -1.79, -0.57], "O182": [-1.35, 0.88, 1.16], "Ge131": [0.9, -1.76, 2.85], "O141": [2.24, -2.73, 2.34], "Ge83": [2.87, -2.75, -1.47]}}, "run_times": ["r²SCAN relaxation in our DFT code (193 atoms): 119 s on 16 vCPUs (AMD EPYC).", "r²SCAN single point with a search for lower states in our DFT code, 4 runs (193 to 194 atoms): 159 to 257 s each on 16 vCPUs (AMD EPYC, Intel Xeon).", "sketches of the reaction's routes from a model of springs: 4 s on 2 vCPUs (AMD EPYC).", "searches for saddles and their ends with a learned potential, and not DFT (194 atoms): 15 s on one shared H100.", "r²SCAN single point in our DFT code, 3 runs (194 atoms): 61 to 116 s each on 16 vCPUs (AMD EPYC, Intel Xeon).", "r²SCAN relaxation of a reaction's end in our DFT code, 6 runs (194 atoms): 92 to 381 s each on 16 vCPUs (AMD EPYC, Intel Xeon).", "r²SCAN elastic band in our DFT code (194 atoms): 958 s on 32 vCPUs (AMD EPYC 9755).", "HSE06 relaxation in our DFT code (193 atoms): 317 s on 32 vCPUs (AMD EPYC).", "HSE06 single point with a search for lower states in our DFT code (193 atoms): 48 s on one H200.", "HSE06 relaxation of a reaction's end in our DFT code, 2 runs (194 atoms): 244 to 610 s each on 32 vCPUs (AMD EPYC, Intel Xeon).", "HSE06 elastic band in our DFT code (194 atoms): 2,440 s on 32 vCPUs (AMD EPYC).", "HSE06 single point with a search for lower states in our DFT code, 3 runs (194 atoms): 43 to 44 s each on one H100.", "HISS single point with a search for lower states in our DFT code, 3 runs (194 atoms): 57 to 59 s each on one H100.", "HISS single point with a search for lower states in our DFT code (193 atoms): 60 s on one H200.", "r²SCAN displacements of hydrogen in our DFT code, 3 runs (194 atoms): 194 to 602 s each on 16 vCPUs (AMD EPYC, Intel Xeon)."]}